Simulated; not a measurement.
{"formula": "CaIr2Al9", "space_group": "I4_1/amd", "property": "orbital make-up of the electronic states", "method": {"name": "r²SCAN, with Löwdin's projections of the states", "program": "our DFT code", "known_error": "In our tests on 61 crystals, our DFT code and VASP agreed within 0.05 eV on a centre and 1 point on a share nine times in ten, but another choice of orbitals often changes a share by 10 to 60% of itself, and typically moves a centre by 0.1 eV, or by 0.3 for an early metal's d and 0.7 for a metal's p."}, "notes": ["Our DFT code projects the states on free atoms' orbitals, made orthogonal by Löwdin's method, and our own script averages over energy, so counts and shares are approximate.", "A shell's centre is the mean energy of the middle 80% of its filled states, over all its element's atoms, and its marks are the means around their 10% and 90% points. Its count includes its share of the bonds, so a formally empty shell has one too.", "Energies are from the Fermi level, and states are counted down to −12 eV, or −17 for Al 3p. A shell may have gaps between its marks, so its centre is a mean and needn't be a level. Weight in a distant band can pull a mark far out, and the centre too.", "Densities of states are of both spins, and are converged to about 5%, except beside narrow peaks and in dips. Those at the Fermi level are averaged over about 0.1 eV, so beside a steep edge they take in its tail.", "The rest of the states lies in shells that aren't named, such as most elements' outer s, or in no orbital, as between the atoms. Most metals' empty p shells aren't projected on, so their neighbours' counts and shares take in part of that weight.", "The empty d shell of Ca is projected on for the shares, and not for the counts.", "The d shell of Ca is wide enough to take in part of the neighbours' states, so its weight at the Fermi level can be too high.", "These states are calculated without spin–orbit coupling, which would split Ir 5d."], "values": {"filled_shells": {"Ir 5d": {"electrons_per_atom": 8.2, "centre_eV": -3.81, "lower_mark_eV": -6.0, "upper_mark_eV": -1.8}, "Al 3p": {"electrons_per_atom": 2.3, "centre_eV": -4.37, "lower_mark_eV": -8.7, "upper_mark_eV": -1.0}}, "states_at_the_fermi_level_per_eV_per_atom": 0.4, "mean_states_per_eV_per_atom_in_ranges_from_the_fermi_level": {"−1.5 to 0 eV": 0.29, "−0.3 to 0 eV": 0.44, "0 to 0.3 eV": 0.33, "0 to 1.5 eV": 0.35}, "shares_at_the_fermi_level_percent": {"Al 3p": 49, "Ir 5d": 16, "Ca 3d": 9, "the rest": 26}, "states_at_the_fermi_level_per_eV_per_atom_of_its_element": {"Ca 3d": 0.42, "Ir 5d": 0.39, "Al 3p": 0.26}}, "structure": {"origin_choice": 2, "cell": {"a": 10.764, "c": 6.848}, "sites": [["Ca", "4a", 0, 0.75, 0.125], ["Ir", "8d", 0, 0, 0.5], ["Al", "4b", 0, 0.25, 0.375], ["Al", "32i", 0.1226, 0.0502, 0.1844]], "relaxed_in": "r²SCAN", "starting_structure": "a calculated one from the Alexandria database"}, "ground_state": {"method": "r²SCAN", "program": "our DFT code", "energy_above_hull_meV_per_atom": 54, "magnetic_order": "none"}, "notes_on_the_results": {"notes": ["Within 1.5 eV of the Fermi level the density of states, per eV and atom and averaged over about 0.1 eV, is highest (0.48) at −1.40 eV. Within 1.5 eV of the Fermi level it is lowest (0.17) at −0.60 eV."]}, "run_times": {"this_property": ["Our DFT code, r²SCAN single point with density of states, 2 runs (24 atoms, 6×6×6 k-mesh, 12×12×12 k-mesh for the density of states): 43 to 64 s each on 16 vCPUs (AMD EPYC).", "Of these, the runs added for the analysis of the shells (methods run: r²SCAN) used 11 vCPU-minutes.", "Of these, the runs added for the analysis of the Fermi level (methods run: r²SCAN) used 17 vCPU-minutes.", "A calculation may also rest on runs that weren't added for it."]}}